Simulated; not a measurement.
{"formula": "CuHg2AlS4", "space_group": "I-4", "property": "point defect", "of": {"defect": "Cu on Al's site"}, "method": {"name": "HSE06 supercell at one k-point, with the atoms held where r²SCAN left them after a search in PBEsol, and corrected for its size", "program": "VASP 6.6.1, with our DFT code for the band gap and the permittivities, and pydefect 0.10.1 for the correction"}, "notes": ["Charges from +2 to −4 were calculated, in a supercell of 48 atoms whose images lie 10.5 Å apart. There, at one mean-value k-point, away from Γ, VASP relaxed 24 defect structures with PBEsol, and then, with r²SCAN, the best at each charge that the defect held. A relaxation stops, often at its first step in the second functional, once it is predicted to gain under 4 meV more in the first or 8 meV in the second, and that gain is counted. One that runs out of steps may have up to 50 meV left. The size correction (after Kumagai and Oba) uses a static permittivity of 14.1 to 19.0 by axis, from our DFT code's perturbation theory with r²SCAN. That functional gives this crystal a direct gap of only 0.50 eV, so the permittivity is a rough one, from a coarse k-mesh that avoids the points of high symmetry.", "Where Cu has a partly filled d or f shell, its levels are less sure, since its structures and spins come from semilocal functionals, and a hybrid too can misplace such a shell.", "Each charge's spin was chosen at a k-point that splits degenerate levels, and in PBEsol unless another came close there, so a higher one may be the true one. Only the nearest neighbours are listed, so longer bonds may be left out.", "The remaining notes are on the crystal's structure and ground state.", "r²SCAN puts Cu's and Ag's filled d levels too high, so such a compound's gap is typically 0.6 to 1.1 eV too narrow, and can close."], "caution": "Some of these results are doubtful; see the notes after them.", "structure": {"cell": {"a": 5.648, "c": 10.938}, "sites": [["Cu", "2a", 0, 0, 0], ["Hg", "2b", 0, 0, 0.5], ["Hg", "2c", 0, 0.5, 0.25], ["Al", "2d", 0, 0.5, 0.75], ["S", "8g", 0.2057, 0.2531, 0.8745]], "relaxed_in": "r²SCAN", "starting_structure": "a calculated one from the Alexandria database"}, "values": {"host_band_gap_eV": 1.33, "stable_charges": [0, -1, -2], "transition_levels": [{"charges": "0/-1", "above_valence_band_eV": 0.45, "below_conduction_band_eV": 0.89}, {"charges": "-1/-2", "above_valence_band_eV": 0.99, "below_conduction_band_eV": 0.35}]}, "ground_state": {"method": "r²SCAN", "program": "our DFT code", "energy_above_hull_meV_per_atom": 16, "magnetic_order": "none"}, "notes_on_the_results": {"notes": ["VASP then ran HSE06 on five of the defect's structures and on the perfect cell, with the atoms held. Those are the states that were stable in r²SCAN or might become so, with any other spin that lay lowest in PBEsol but that neither of the two could hold, and the hybrid hasn't tested any other charge. The valence-band top is the perfect cell's highest level, moved by r²SCAN's step from its k-point to the true top, and the gap of 1.3 eV is HSE06's by our DFT code. These values leave out spin–orbit coupling, which narrows the ground state's gap by 0.03 eV.", "As the Fermi level rises through the gap, the defect's charge goes from 0 to −1, then −2. (0/−1) lies 0.45 eV above the valence-band top and 0.89 eV below the conduction-band bottom. (−1/−2) lies 0.99 eV above the valence-band top and 0.35 eV below the conduction-band bottom. No positive state was found to be stable in the gap (though the crossing (+2/0) lies only 0.10 eV inside the valence band).", "Counting from the valence-band top, the study from r²SCAN's energies, in the same gap, has (0/−1) at 0.82 eV; (−1/−2) at 1.24 eV.", "At a charge of −2, it has 4 S at 2.27 Å, where Al had 4 S at 2.27 Å. At a charge of −1, with one unpaired electron and 35% of the atoms' spin on one Cu, it has 4 S at 2.27 Å, where Al had 4 S at 2.27 Å. At a charge of 0, with two unpaired electrons and 36% of the atoms' spin on two Cu and one S, it has 4 S at 2.27 Å, where Al had 4 S at 2.27 Å.", "At a charge of +2, HSE06 leaves a force of 0.7 eV/Å, net of any in the perfect cell, on an atom of a localised state that misses being stable by 0.20 eV, so that state might gain up to some tenths of an eV by relaxing."], "on_the_method": {"known_error": "This sort of defect wasn't checked systematically, but donors' levels deeper than 0.1 eV were 0.3 eV from measured ones on average, and anion vacancies' 0.5 eV."}}, "run_times": {"this_property": ["Our DFT code, r²SCAN single point (8 atoms, 4×4×4 k-mesh): 11 s on 4 vCPUs (Intel Xeon Platinum 8259CL).", "Our DFT code, HSE06 single point with band energies (8 atoms, 5×5×5 k-mesh, bands at 1 k-point): 36 s on 16 vCPUs (AMD EPYC).", "Our DFT code, r²SCAN single point with band energies (8 atoms, 5×5×5 k-mesh, bands at 4 k-points): 7 s on 4 vCPUs (Intel Xeon).", "Our DFT code, r²SCAN DFPT permittivity and Born charges with their ground state (8 atoms, 4×4×4 k-mesh): 10 min on 4 vCPUs (Intel Xeon Platinum 8259CL).", "Our DFT code, r²SCAN DFPT Γ-point phonons with their ground state (8 atoms, 4×4×4 k-mesh): 30 min on 4 vCPUs (Intel Xeon Platinum 8259CL).", "pydefect, finite-size charge corrections, 32 runs: 2 to 5 s each on 4 vCPUs, summing to 99 s.", "Its runs, timed or not, include those on the perfect crystal, and the semilocal search for the defect's structures."]}}